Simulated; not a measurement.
{"formula": "Y3GaS2", "space_group": "Immm", "property": "optical response and colour of a metal", "method": {"name": "r²SCAN", "program": "dft", "known_error": "In our tests on 21 metals, its reflectance near 633 nm missed the measured one by 4 percentage points in the median, but by 19 to 28 in copper, TiN and AuAl₂, and in an earlier test by 38 in VN."}, "notes": ["The spectrum is that of independent particles, without local fields or spin–orbit coupling. The free electrons' damping isn't calculated, but taken as 0.1 eV. The transitions between bands are smeared by 0.1 eV, and their lifetimes, which would smooth peaks and dips, are left out.", "A reflectance is a flat surface's at normal incidence, and the colour is that of its mirror reflection in daylight. They and ε are means over polarisations. The film is free-standing and has that mean ε, and the sunlight is AM1.5G. The sphere is far smaller than the wavelength, and a value for a range is a mean over photon energy.", "The lowest plasmon is taken as the first energy at which ε₁ rises through zero with an ε₂ under 2, or under 5 if that zero is sharp. The strongest peak of energy loss can lie far higher. Over 8 eV ε₁ often grazes zero, so the plasmon can be many eV wide, and another zero could have counted. Its energy hasn't been tested against measurement."], "structure": {"cell": {"a": 3.897, "b": 5.682, "c": 12.305}, "sites": [["Y", "2a", 0, 0, 0], ["Y", "4i", 0, 0, 0.3286], ["Ga", "2d", 0.5, 0, 0.5], ["S", "4j", 0.5, 0, 0.1672]], "relaxed_in": "r²SCAN", "starting_structure": "a calculated one from the Alexandria database"}, "values": {"unscreened_plasma_energy_of_free_electrons_eV": 2.94, "least_unscreened_plasma_energy_over_polarisations_eV": 2.55, "polarisation_of_plasmon_and_onset": "along b", "lowest_plasmon_eV": 14.48, "interband_onset_eV": null, "reflectance_percent": {"450 nm": 35, "550 nm": 40, "633 nm": 43, "650 nm": 43}, "permittivity_at_633_nm": {"ε1": 0.96, "ε2": 11}, "interband_ε2": {"0.5 eV": 17, "0.75 eV": 24, "1 eV": 22, "1.25 eV": 20, "1.5 eV": 14, "2 eV": 11, "3 eV": 7.6, "5 eV": 6.0}, "colour_CIELAB": {"L*": 69, "a*": 1, "b*": 6, "C*": 6}, "sunlight_absorbed_by_an_opaque_piece_percent": 54, "daylight_through_a_10_nm_film_percent": 42, "width_of_hyperbolic_range_eV": 0.0, "absorption_of_a_small_sphere_in_water_um2_per_um3": {"400 to 700 nm": 22, "700 to 1350 nm": 8.0}, "mean_interband_ε2_from_800_to_2500_nm": 20}, "ground_state": {"method": "r²SCAN", "program": "dft", "energy_above_hull_meV_per_atom": 14, "magnetic_order": "none"}, "notes_on_the_results": {"notes": ["The free electrons' plasma energy is 2.94 eV (3.1 along a, 3.1 along b and 2.6 along c). The plasmon is given for light polarised along b, where the crystal conducts best. That polarisation's ε₁ first rises through zero at 0.81 eV, but with an ε₂ of 19 that is too damped to count as a plasmon. The lowest zero that is sharp, or has little loss, is the plasmon at 14.48 eV.", "Up to 8 eV, the mean ε₂ of the transitions between bands has local peaks of 24 at 0.8 eV and 6.2 at 4.8 eV. For light polarised along b, the ε₂ of the transitions between bands is already over 1 at 0.3 eV, the lowest energy that is looked at, so no onset is given. A clear window, in which it stays under 1 just above the plasmon, is looked for only where the plasmon lies under 5 eV.", "At 633 nm, depending on the polarisation, it reflects 43% along a, 41% along b and 44% along c, a contrast of 4 points by the unrounded values.", "The absorption of a small sphere of it in water has no strong, clear peak between 0.5 and 5 eV, but rises to 50 μm² per μm³ by 5 eV. The sphere's plasmon needs ε₁ near −3.5 and a small ε₂.", "From 0.89 eV to 2.34 eV, ε₁ is negative for one polarisation and positive for another, and that is the widest of several such stretches. But to count as hyperbolic it has to be larger in size than ε₂ in both, and no such range is 0.05 eV wide. Within that stretch it comes nearest at 1.24 eV, where ε is −4.4 + 21i along a, 3.6 + 18i along b and 3.2 + 22i along c."]}, "run_times": {"this_property": ["r²SCAN single point with independent-particle optics (6 atoms, 480 k-points, 54 empty bands): 19 min on 4 vCPUs (AMD EPYC)."]}}